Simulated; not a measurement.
{"material": "amorphous SiO₂/largely crystalline HfO₂ with an oxide layer of 75% Dy and 25% Tl", "family": "dipole layers between amorphous silica and largely crystalline hafnia", "design": {"dopant": "Tl", "codopant": "Dy", "share": 75}, "added_cations_1e14_per_cm2": {"Dy": 5.44, "Tl": 1.81}, "method": "Learned potentials made this structure. NEP89 quenched the two films, and PET-MAD relaxed them, and then, with every mass set to 25 u, melted the middle of the stack at 5000 K, held it at 3200 K for 4.5 ps, cooled it to 1400 K in 9 ps and then to 100 K, and relaxed it. r²SCAN in our DFT code at 500 eV (PAW, Γ point, dipole correction) then relaxed it for up to 12 steps, towards 0.12 eV/Å. Atoms tagged 0 stayed where the potentials put them, and those tagged 2 moved as one body. The undoped stacks' and crystalline oxides' values were calculated beforehand in our DFT code, with the same PAW files. A threshold shift is the vacuum step of a blank, which is the same stack with a layer of HfO₂, less this stack's. The learned potential is poor for open 4f shells, so it melted Y in place of Dy, and only the DFT relaxation tells the two apart. There Dy is trivalent, with its 4f electrons held in the core, so their levels are left out of the gap.", "check_against_measurements": "This method missed its check: for six elements, differences between mean shifts were 0.32 V off, where 0.25 was allowed and predicting no change gives 0.44. That supports a large change's direction, and not its size. The other quantities are unchecked. Measured with Dy alone, in other stacks: about −0.25 V from a 1 nm cap, of which an unknown share reached the interface (Van Elshocht et al., Journal of Vacuum Science and Technology B 27, 209, 2009). No measured shift was compared for Tl.", "limits": "There is no silicon channel, gate metal or fixed charge, and the layer was put at the interface by hand. The potentials have no explicit long-range electrostatics. PET-MAD's energies favour large dipoles more than r²SCAN's do, so it probably exaggerates differences between layers. The slab's free faces can set its gap. The melt's height is fixed by an assumed volume for each oxide, which the added thickness mostly repeats.", "note": "This is one small glass. Its step scatters from glass to glass by 0.6 to 1.2 V, depending on the layer, so only the mean of many is a prediction. A state's shares are as our DFT code divides it among the atoms, and another division would give other shares.", "caution": "Some of these results are doubtful; see the notes after them.", "zero_of_the_shifts": "The blank only adds HfO₂ to HfO₂, which should shift nothing, yet its vacuum step lies 0.26 ± 0.05 V from that of the stack with no layer, for an unknown cause. So the zero of these shifts is unsure by about that much, and those from the blank were mostly more negative than the measured ones.", "threshold_shift_of_all_cells_V": {"mean": -0.504, "standard_error": 0.078, "cells": 124, "mean_from_the_stack_with_no_layer": -0.222}, "r2SCAN": {"vacuum_step_hafnia_less_silica_eV": -0.117, "slab_gap_eV": 3.671, "highest_filled_state_shares": {"O": 0.96, "Si": 0.0, "Hf": 0.04, "Dy": 0.0, "Tl": 0.0}, "lowest_empty_state_shares": {"O": 0.49, "Si": 0.08, "Hf": 0.05, "Dy": 0.02, "Tl": 0.35}, "threshold_shift_V": -1.81, "largest_force_left_eV_per_angstrom": 0.116, "dopants": {"Dy": {"effective_coordination_number": 5.15, "oxygen_bond_angstrom": 2.233, "share_of_its_oxygens_on_Si": 0.36, "share_of_its_oxygens_on_Hf": 0.64}, "Tl": {"effective_coordination_number": 3.71, "oxygen_bond_angstrom": 2.718, "share_of_its_oxygens_on_Si": 0.75, "share_of_its_oxygens_on_Hf": 0.62}}, "Si_O_Si_bridges": 41, "oxygens_on_one_Si": 14, "O_O_bonds": 0}, "structure_from_the_learned_potentials": {"cell_angstrom": [10.5, 10.5, 29.0], "elements": "O O O O Si O O Si Si Si O O Si O O O O Si Si O O O O O Si Si O Si O O O O O Si Si Si O Si Si Si Si O O O O O O Si O O O O O O O O O O Si Si Si O O Si O O Si O O O Si O O O O O Hf O O Hf O O O O Hf O O O O O O O Hf O Hf O Hf O O Hf O O Hf Hf Hf Hf O Hf Hf O O Hf O O Hf O O O O O O Hf Hf O Hf O O O O O Hf Hf Hf O O Hf O Hf O O Hf O O O Dy O Dy Dy O Dy O Tl O O O O O Dy O O Tl Dy", "tags": "101101000001100010010001011001010111111110001101100101011110111010010001211112222122122111112211122211121112211212122121211121121212222212211222111111111111111111", "positions_angstrom": [[2.381, 6.238, 10.358], [8.428, 9.501, 7.312], [1.227, 2.674, 9.496], [0.426, 6.642, 12.827], [6.46, 1.243, 5.836], [5.957, 8.18, 19.922], [7.334, 5.438, 5.553], [0.918, 10.482, 6.35], [5.293, 10.36, 8.08], [8.407, 6.592, 6.011], [3.147, 2.494, 5.919], [9.119, 4.746, 12.552], [7.963, 9.293, 10.874], [2.041, 4.934, 5.889], [6.105, 4.55, 7.802], [6.341, 0.931, 7.428], [5.202, 10.342, 9.677], [0.314, 2.493, 8.162], [7.405, 8.448, 8.008], [2.151, 10.19, 9.883], [0.814, 1.424, 7.072], [8.409, 8.034, 5.18], [5.873, 8.886, 7.619], [4.721, 5.675, 9.512], [0.693, 5.272, 6.757], [5.046, 9.452, 11.021], [5.921, 4.152, 12.277], [3.574, 0.929, 5.964], [9.287, 2.164, 8.556], [5.063, 3.018, 9.983], [3.861, 0.274, 7.44], [3.9, 10.228, 11.922], [2.281, 0.068, 5.452], [1.766, 8.958, 8.882], [8.041, 6.426, 16.709], [10.463, 5.33, 11.986], [4.532, 7.933, 10.81], [0.956, 6.482, 9.578], [8.73, 1.843, 10.073], [3.82, 2.766, 16.177], [2.319, 0.002, 11.465], [7.872, 6.982, 7.503], [10.147, 10.115, 5.401], [5.003, 0.852, 5.166], [6.521, 9.4, 11.719], [0.668, 8.074, 9.692], [0.218, 3.897, 7.421], [6.078, 2.876, 11.313], [2.036, 1.584, 11.727], [9.927, 5.966, 5.986], [1.153, 6.205, 7.984], [3.128, 8.03, 8.681], [7.592, 0.254, 5.175], [1.431, 9.612, 12.436], [3.555, 4.084, 7.929], [7.542, 2.814, 10.54], [7.827, 5.299, 15.608], [5.949, 1.562, 12.255], [0.946, 2.622, 11.102], [6.264, 4.364, 6.171], [3.749, 6.926, 9.786], [8.241, 0.312, 10.322], [10.326, 5.667, 10.367], [4.898, 4.13, 8.843], [9.931, 1.996, 11.203], [6.743, 2.852, 5.721], [3.355, 4.049, 6.304], [1.06, 4.028, 11.909], [0.94, 9.397, 7.554], [4.732, 4.597, 5.615], [8.635, 9.6, 5.703], [7.652, 8.372, 9.606], [4.565, 9.513, 22.019], [1.964, 9.616, 17.85], [9.03, 8.974, 12.008], [3.07, 4.258, 20.236], [6.089, 9.033, 16.048], [7.334, 0.766, 23.779], [2.036, 9.511, 21.813], [0.794, 2.513, 23.401], [7.333, 7.769, 23.79], [4.679, 9.075, 17.554], [7.333, 4.262, 23.785], [4.89, 4.267, 23.827], [0.129, 8.59, 13.455], [4.89, 7.761, 23.83], [4.569, 2.515, 22.014], [8.445, 7.342, 20.106], [4.603, 2.452, 18.903], [5.315, 7.226, 15.603], [9.924, 9.483, 18.831], [5.076, 1.708, 16.156], [6.038, 2.514, 23.408], [9.812, 9.512, 22.022], [2.704, 2.458, 19.343], [9.223, 4.204, 20.061], [4.559, 9.537, 19.499], [4.891, 0.765, 23.83], [7.284, 6.022, 21.83], [6.037, 9.513, 23.411], [6.126, 4.352, 20.319], [3.239, 8.069, 20.17], [2.801, 8.615, 16.379], [0.788, 6.014, 23.404], [6.275, 2.45, 19.869], [9.544, 2.247, 19.088], [7.976, 7.952, 16.133], [3.45, 7.763, 22.298], [6.033, 6.014, 23.411], [4.56, 6.042, 19.006], [2.893, 6.741, 17.199], [8.697, 7.765, 22.312], [7.548, 2.741, 18.394], [7.283, 9.515, 21.826], [2.569, 6.138, 19.533], [4.567, 6.015, 22.011], [10.146, 4.267, 23.832], [6.53, 10.398, 14.644], [2.087, 7.766, 23.777], [3.173, 0.508, 20.129], [9.813, 6.017, 22.018], [6.433, 6.215, 19.886], [1.213, 9.582, 19.677], [8.599, 0.965, 20.216], [3.453, 4.264, 22.296], [0.847, 1.4, 19.437], [9.502, 9.983, 14.42], [2.04, 2.516, 21.813], [0.864, 7.455, 19.763], [2.087, 4.26, 23.77], [9.938, 6.03, 19.451], [3.455, 0.764, 22.296], [8.701, 4.265, 22.31], [10.146, 0.765, 23.83], [9.816, 2.517, 22.018], [0.792, 9.511, 23.403], [7.41, 10.118, 17.29], [8.704, 0.764, 22.308], [2.086, 0.761, 23.767], [1.082, 5.01, 18.741], [4.809, 5.986, 17.021], [2.037, 6.02, 21.817], [10.144, 7.762, 23.834], [7.289, 2.519, 21.824], [7.541, 4.313, 13.78], [7.925, 2.331, 14.462], [9.742, 9.775, 16.673], [7.314, 1.713, 16.52], [9.516, 1.446, 17.217], [4.563, 0.858, 14.055], [2.621, 2.691, 17.286], [0.924, 4.687, 16.283], [9.421, 6.244, 17.543], [4.489, 4.269, 16.176], [5.991, 0.368, 19.817], [6.814, 6.203, 17.825], [3.249, 2.543, 14.646], [7.775, 9.503, 19.517], [1.051, 8.512, 15.305], [3.995, 9.563, 15.096], [3.455, 4.758, 13.311], [7.999, 0.564, 13.261]]}, "structure_after_r2SCAN": {"cell_angstrom": [10.5, 10.5, 29.0], "elements": "O O O O Si O O Si Si Si O O Si O O O O Si Si O O O O O Si Si O Si O O O O O Si Si Si O Si Si Si Si O O O O O O Si O O O O O O O O O O Si Si Si O O Si O O Si O O O Si O O O O O Hf O O Hf O O O O Hf O O O O O O O Hf O Hf O Hf O O Hf O O Hf Hf Hf Hf O Hf Hf O O Hf O O Hf O O O O O O Hf Hf O Hf O O O O O Hf Hf Hf O O Hf O Hf O O Hf O O O Dy O Dy Dy O Dy O Tl O O O O O Dy O O Tl Dy", "tags": "101101000001100010010001011001010111111110001101100101011110111010010001211112222122122111112211122211121112211212122121211121121212222212211222111111111111111111", "positions_angstrom": [[2.379, 6.233, 10.358], [8.428, 9.501, 7.312], [1.208, 2.67, 9.504], [0.351, 6.609, 12.778], [6.46, 1.243, 5.836], [5.88, 8.171, 19.776], [7.334, 5.438, 5.553], [0.918, 10.482, 6.35], [5.293, 10.36, 8.08], [8.407, 6.592, 6.011], [3.147, 2.494, 5.919], [9.0, 4.743, 12.408], [7.921, 9.28, 10.854], [2.041, 4.934, 5.889], [6.105, 4.55, 7.802], [6.341, 0.931, 7.428], [5.197, 10.342, 9.67], [0.314, 2.493, 8.162], [7.405, 8.448, 8.008], [2.126, 10.202, 9.844], [0.814, 1.424, 7.072], [8.409, 8.034, 5.18], [5.873, 8.886, 7.619], [4.717, 5.662, 9.519], [0.693, 5.272, 6.757], [5.025, 9.45, 11.01], [5.816, 4.13, 12.167], [3.574, 0.929, 5.964], [9.287, 2.164, 8.556], [5.027, 2.955, 9.908], [3.861, 0.274, 7.44], [3.858, 10.214, 11.877], [2.281, 0.068, 5.452], [1.758, 8.945, 8.878], [7.99, 6.473, 16.521], [10.387, 5.303, 11.938], [4.532, 7.928, 10.79], [0.955, 6.471, 9.577], [8.7, 1.83, 10.052], [3.759, 2.812, 15.995], [2.281, -0.011, 11.432], [7.872, 6.982, 7.503], [10.147, 10.115, 5.401], [5.003, 0.852, 5.166], [6.495, 9.388, 11.709], [0.662, 8.062, 9.685], [0.218, 3.897, 7.421], [6.032, 2.845, 11.236], [1.992, 1.562, 11.725], [9.927, 5.966, 5.986], [1.153, 6.205, 7.984], [3.119, 8.02, 8.672], [7.592, 0.254, 5.175], [1.39, 9.565, 12.358], [3.555, 4.084, 7.929], [7.511, 2.807, 10.489], [7.758, 5.295, 15.48], [5.91, 1.524, 12.144], [0.903, 2.603, 11.109], [6.264, 4.364, 6.171], [3.743, 6.918, 9.781], [8.196, 0.302, 10.304], [10.318, 5.632, 10.313], [4.898, 4.13, 8.843], [9.891, 1.962, 11.19], [6.743, 2.852, 5.721], [3.355, 4.049, 6.304], [0.983, 4.005, 11.915], [0.94, 9.397, 7.554], [4.732, 4.597, 5.615], [8.635, 9.6, 5.703], [7.618, 8.354, 9.595], [4.516, 9.512, 21.806], [1.889, 9.63, 17.647], [9.006, 8.916, 11.938], [3.006, 4.261, 20.024], [6.054, 9.036, 15.863], [7.285, 0.766, 23.566], [1.988, 9.511, 21.6], [0.745, 2.513, 23.188], [7.285, 7.769, 23.578], [4.638, 9.013, 17.373], [7.285, 4.262, 23.572], [4.842, 4.267, 23.614], [0.062, 8.576, 13.377], [4.842, 7.761, 23.617], [4.521, 2.515, 21.801], [8.383, 7.335, 19.888], [4.528, 2.415, 18.713], [5.261, 7.239, 15.37], [9.878, 9.479, 18.682], [5.026, 1.767, 15.987], [5.99, 2.513, 23.195], [9.764, 9.512, 21.809], [2.634, 2.465, 19.141], [9.156, 4.21, 19.854], [4.514, 9.536, 19.316], [4.843, 0.765, 23.617], [7.236, 6.022, 21.617], [5.989, 9.512, 23.198], [6.032, 4.354, 20.114], [3.16, 8.081, 19.947], [2.762, 8.634, 16.209], [0.74, 6.013, 23.191], [6.205, 2.457, 19.676], [9.483, 2.256, 18.894], [7.946, 7.966, 15.873], [3.402, 7.763, 22.086], [5.985, 6.014, 23.198], [4.495, 6.058, 18.793], [2.832, 6.749, 16.965], [8.649, 7.765, 22.099], [7.48, 2.734, 18.198], [7.235, 9.514, 21.613], [2.512, 6.129, 19.335], [4.519, 6.015, 21.798], [10.098, 4.267, 23.619], [6.505, 10.463, 14.526], [2.038, 7.766, 23.564], [3.098, 0.49, 19.916], [9.765, 6.017, 21.805], [6.366, 6.223, 19.693], [1.182, 9.566, 19.502], [8.548, 0.966, 20.008], [3.405, 4.264, 22.083], [0.786, 1.42, 19.228], [9.476, 10.031, 14.288], [1.992, 2.516, 21.6], [0.807, 7.447, 19.577], [2.039, 4.26, 23.557], [9.882, 6.042, 19.257], [3.407, 0.763, 22.083], [8.653, 4.265, 22.098], [10.098, 0.765, 23.617], [9.768, 2.517, 21.805], [0.744, 9.511, 23.19], [7.355, 10.082, 17.13], [8.656, 0.764, 22.095], [2.038, 0.761, 23.554], [1.018, 5.021, 18.518], [4.757, 6.03, 16.816], [1.989, 6.02, 21.604], [10.096, 7.761, 23.622], [7.241, 2.519, 21.611], [7.43, 4.333, 13.665], [7.877, 2.369, 14.312], [9.757, 9.78, 16.535], [7.276, 1.671, 16.348], [9.452, 1.424, 17.03], [4.53, 0.905, 13.923], [2.552, 2.739, 17.086], [0.885, 4.829, 16.084], [9.37, 6.299, 17.349], [4.426, 4.319, 15.962], [5.937, 0.367, 19.619], [6.753, 6.314, 17.628], [3.202, 2.572, 14.464], [7.722, 9.498, 19.332], [0.98, 8.506, 15.188], [3.954, 9.604, 14.937], [3.423, 4.841, 13.249], [7.988, 0.608, 13.147]]}, "notes_on_the_results": {"known_limit": "Where our DFT code holds a lanthanide's 4f shell in the core, it uses pslibrary's PAW files with an added f projector. That projector was set by agreement with VASP, so a repeat in VASP isn't wholly independent. "}, "run_times": ["melt and quench of 2 cells with the learned potential PET-MAD, 64 runs (162 atoms): 2,609 to 7,715 s each on 4 vCPUs (AMD EPYC, Intel Xeon).", "r²SCAN relaxation in our DFT code, 124 runs (162 atoms): 99 to 851 s each on 16 vCPUs (AMD EPYC, Intel Xeon).", "HSE06 single point in our DFT code, 4 runs (162 atoms): 441 to 795 s each on 16 vCPUs (AMD EPYC, Intel Xeon)."]}